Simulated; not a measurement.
{"series": "on hydroxylated β-Ga₂O₃(010), with 5.8 terminal OH and 5.8 bridging OH per nm²: first GaL₃ binds at O–H and loses L as HL; and in this step N₂O puts one oxygen into the grafted atom's bond to L", "what_changes": "the ligand L", "about": "These values are gathered from the members' own records, and the series may have further members that aren't given here. A pair of members is compared in the methods that have both. The methods disagree on it if two put it in opposite orders, each by more than any stated margin, and it's otherwise too close to tell if one is within that margin. Signs are counted likewise. A percentage is null where the mean size is within the margin. Agreement between methods doesn't show that they're right.", "quantities": [{"quantity": "the barrier from the lowest earlier minimum on the surface to the saddle, in eV", "methods_and_checks": ["Plane-wave PAW DFT on slabs in the DFT code, with no zero-point terms. A learned potential proposed the structures, r²SCAN+rVV10 converged them, and any other method is a single point on those. This sort of step hasn't been checked against measurements. Where 17 of our saddles' energies from the gas were set against experiments, mostly for small molecules on silicon and metals, r²SCAN+rVV10 was off by 0.38 eV on average (70% of their mean size), and too low in 16. On the same structures the error was 0.30 eV (55%) in rev-vdW-DF2, 0.28 eV (51%) in RPBE. RPBE has no dispersion term, so can put a state that dispersion binds, as it does a large adsorbed molecule, far too high. The methods' agreement is therefore also counted without it."], "members": [{"member": "Et", "r²SCAN+rVV10": 2.07, "HSE06-D3(BJ)": 2.35, "rev-vdW-DF2": 1.87, "RPBE": 1.86, "ωB97M-V": 2.49}, {"member": "Me", "r²SCAN+rVV10": 2.15, "HSE06-D3(BJ)": 2.43, "rev-vdW-DF2": 1.98, "RPBE": 2.02, "ωB97M-V": 2.42}], "agreement": {"margin": 0.03, "all methods but RPBE": {"on_each_member's_sign": {"agree": 2, "disagree": 0}, "on_each_pair's_order": {"agree": 0, "disagree": 1}}, "all methods": {"on_each_member's_sign": {"agree": 2, "disagree": 0}, "on_each_pair's_order": {"agree": 0, "disagree": 1}}, "HSE06-D3(BJ) against r²SCAN+rVV10": {"on_each_member's_sign": {"agree": 2, "disagree": 0}, "on_each_pair's_order": {"agree": 1, "disagree": 0}, "mean_difference": 0.28, "mean_absolute_difference_as_percent_of_the_mean_size": 13.3, "mean_absolute_difference_in_changes_between_members_as_percent_of_their_mean_size": 0.0}, "rev-vdW-DF2 against r²SCAN+rVV10": {"on_each_member's_sign": {"agree": 2, "disagree": 0}, "on_each_pair's_order": {"agree": 1, "disagree": 0}, "mean_difference": -0.185, "mean_absolute_difference_as_percent_of_the_mean_size": 8.8, "mean_absolute_difference_in_changes_between_members_as_percent_of_their_mean_size": 37.5}, "ωB97M-V against r²SCAN+rVV10": {"on_each_member's_sign": {"agree": 2, "disagree": 0}, "on_each_pair's_order": {"agree": 0, "disagree": 1}, "mean_difference": 0.345, "mean_absolute_difference_as_percent_of_the_mean_size": 16.4, "mean_absolute_difference_in_changes_between_members_as_percent_of_their_mean_size": 187.5}, "RPBE against r²SCAN+rVV10": {"on_each_member's_sign": {"agree": 2, "disagree": 0}, "on_each_pair's_order": {"agree": 1, "disagree": 0}, "mean_difference": -0.17, "mean_absolute_difference_as_percent_of_the_mean_size": 8.1, "mean_absolute_difference_in_changes_between_members_as_percent_of_their_mean_size": 100.0}}}, {"quantity": "the largest rise on the whole way from the reactants to the products, any desorption included, in eV", "methods_and_checks": ["Plane-wave PAW DFT on slabs in the DFT code, with no zero-point terms. A learned potential proposed the structures, r²SCAN+rVV10 converged them, and any other method is a single point on those. This sort of step hasn't been checked against measurements. Where 17 of our saddles' energies from the gas were set against experiments, mostly for small molecules on silicon and metals, r²SCAN+rVV10 was off by 0.38 eV on average (70% of their mean size), and too low in 16. On the same structures the error was 0.30 eV (55%) in rev-vdW-DF2, 0.28 eV (51%) in RPBE. RPBE has no dispersion term, so can put a state that dispersion binds, as it does a large adsorbed molecule, far too high. The methods' agreement is therefore also counted without it."], "members": [{"member": "Et", "r²SCAN+rVV10": 2.07, "HSE06-D3(BJ)": 2.35, "rev-vdW-DF2": 1.87, "RPBE": 2.16, "ωB97M-V": 2.49}, {"member": "Me", "r²SCAN+rVV10": 2.15, "HSE06-D3(BJ)": 2.43, "rev-vdW-DF2": 1.98, "RPBE": 2.34, "ωB97M-V": 2.42}], "agreement": {"margin": 0.03, "all methods but RPBE": {"on_each_member's_sign": {"agree": 2, "disagree": 0}, "on_each_pair's_order": {"agree": 0, "disagree": 1}}, "all methods": {"on_each_member's_sign": {"agree": 2, "disagree": 0}, "on_each_pair's_order": {"agree": 0, "disagree": 1}}, "HSE06-D3(BJ) against r²SCAN+rVV10": {"on_each_member's_sign": {"agree": 2, "disagree": 0}, "on_each_pair's_order": {"agree": 1, "disagree": 0}, "mean_difference": 0.28, "mean_absolute_difference_as_percent_of_the_mean_size": 13.3, "mean_absolute_difference_in_changes_between_members_as_percent_of_their_mean_size": 0.0}, "rev-vdW-DF2 against r²SCAN+rVV10": {"on_each_member's_sign": {"agree": 2, "disagree": 0}, "on_each_pair's_order": {"agree": 1, "disagree": 0}, "mean_difference": -0.185, "mean_absolute_difference_as_percent_of_the_mean_size": 8.8, "mean_absolute_difference_in_changes_between_members_as_percent_of_their_mean_size": 37.5}, "ωB97M-V against r²SCAN+rVV10": {"on_each_member's_sign": {"agree": 2, "disagree": 0}, "on_each_pair's_order": {"agree": 0, "disagree": 1}, "mean_difference": 0.345, "mean_absolute_difference_as_percent_of_the_mean_size": 16.4, "mean_absolute_difference_in_changes_between_members_as_percent_of_their_mean_size": 187.5}, "RPBE against r²SCAN+rVV10": {"on_each_member's_sign": {"agree": 2, "disagree": 0}, "on_each_pair's_order": {"agree": 1, "disagree": 0}, "mean_difference": 0.14, "mean_absolute_difference_as_percent_of_the_mean_size": 6.6, "mean_absolute_difference_in_changes_between_members_as_percent_of_their_mean_size": 125.0}}}, {"quantity": "the saddle's energy from the gas, in eV", "methods_and_checks": ["Plane-wave PAW DFT on slabs in the DFT code, with no zero-point terms. A learned potential proposed the structures, r²SCAN+rVV10 converged them, and any other method is a single point on those. This sort of step hasn't been checked against measurements. Where 17 of our saddles' energies from the gas were set against experiments, mostly for small molecules on silicon and metals, r²SCAN+rVV10 was off by 0.38 eV on average (70% of their mean size), and too low in 16. On the same structures the error was 0.30 eV (55%) in rev-vdW-DF2, 0.28 eV (51%) in RPBE. RPBE has no dispersion term, so can put a state that dispersion binds, as it does a large adsorbed molecule, far too high. The methods' agreement is therefore also counted without it."], "members": [{"member": "Et", "r²SCAN+rVV10": 1.64, "HSE06-D3(BJ)": 2.04, "rev-vdW-DF2": 1.58, "RPBE": 2.16, "ωB97M-V": 2.07}, {"member": "Me", "r²SCAN+rVV10": 1.74, "HSE06-D3(BJ)": 2.13, "rev-vdW-DF2": 1.69, "RPBE": 2.34, "ωB97M-V": 2.01}], "agreement": {"margin": 0.03, "all methods but RPBE": {"on_each_member's_sign": {"agree": 2, "disagree": 0}, "on_each_pair's_order": {"agree": 0, "disagree": 1}}, "all methods": {"on_each_member's_sign": {"agree": 2, "disagree": 0}, "on_each_pair's_order": {"agree": 0, "disagree": 1}}, "HSE06-D3(BJ) against r²SCAN+rVV10": {"on_each_member's_sign": {"agree": 2, "disagree": 0}, "on_each_pair's_order": {"agree": 1, "disagree": 0}, "mean_difference": 0.395, "mean_absolute_difference_as_percent_of_the_mean_size": 23.4, "mean_absolute_difference_in_changes_between_members_as_percent_of_their_mean_size": 10.0}, "rev-vdW-DF2 against r²SCAN+rVV10": {"on_each_member's_sign": {"agree": 2, "disagree": 0}, "on_each_pair's_order": {"agree": 1, "disagree": 0}, "mean_difference": -0.055, "mean_absolute_difference_as_percent_of_the_mean_size": 3.3, "mean_absolute_difference_in_changes_between_members_as_percent_of_their_mean_size": 10.0}, "ωB97M-V against r²SCAN+rVV10": {"on_each_member's_sign": {"agree": 2, "disagree": 0}, "on_each_pair's_order": {"agree": 0, "disagree": 1}, "mean_difference": 0.35, "mean_absolute_difference_as_percent_of_the_mean_size": 20.7, "mean_absolute_difference_in_changes_between_members_as_percent_of_their_mean_size": 160.0}, "RPBE against r²SCAN+rVV10": {"on_each_member's_sign": {"agree": 2, "disagree": 0}, "on_each_pair's_order": {"agree": 1, "disagree": 0}, "mean_difference": 0.56, "mean_absolute_difference_as_percent_of_the_mean_size": 33.1, "mean_absolute_difference_in_changes_between_members_as_percent_of_their_mean_size": 80.0}}}, {"quantity": "the adsorption energy, in eV", "methods_and_checks": ["Plane-wave PAW DFT on slabs in the DFT code, with no zero-point terms. A learned potential proposed the structures, r²SCAN+rVV10 converged them, and any other method is a single point on those. This sort of step hasn't been checked against measurements. Where 17 of our saddles' energies from the gas were set against experiments, mostly for small molecules on silicon and metals, r²SCAN+rVV10 was off by 0.38 eV on average (70% of their mean size), and too low in 16. On the same structures the error was 0.30 eV (55%) in rev-vdW-DF2, 0.28 eV (51%) in RPBE. RPBE has no dispersion term, so can put a state that dispersion binds, as it does a large adsorbed molecule, far too high. The methods' agreement is therefore also counted without it."], "members": [{"member": "Et", "r²SCAN+rVV10": -0.42, "HSE06-D3(BJ)": -0.31, "rev-vdW-DF2": -0.3, "RPBE": 0.3, "ωB97M-V": -0.42}, {"member": "Me", "r²SCAN+rVV10": -0.42, "HSE06-D3(BJ)": -0.3, "rev-vdW-DF2": -0.29, "RPBE": 0.31, "ωB97M-V": -0.41}], "agreement": {"margin": 0.03, "all methods but RPBE": {"on_each_member's_sign": {"agree": 2, "disagree": 0}, "on_each_pair's_order": {"agree": 0, "disagree": 0, "too_close_to_tell": 1}}, "all methods": {"on_each_member's_sign": {"agree": 0, "disagree": 2}, "on_each_pair's_order": {"agree": 0, "disagree": 0, "too_close_to_tell": 1}}, "HSE06-D3(BJ) against r²SCAN+rVV10": {"on_each_member's_sign": {"agree": 2, "disagree": 0}, "on_each_pair's_order": {"agree": 0, "disagree": 0, "too_close_to_tell": 1}, "mean_difference": 0.115, "mean_absolute_difference_as_percent_of_the_mean_size": 27.4, "mean_absolute_difference_in_changes_between_members_as_percent_of_their_mean_size": null}, "rev-vdW-DF2 against r²SCAN+rVV10": {"on_each_member's_sign": {"agree": 2, "disagree": 0}, "on_each_pair's_order": {"agree": 0, "disagree": 0, "too_close_to_tell": 1}, "mean_difference": 0.125, "mean_absolute_difference_as_percent_of_the_mean_size": 29.8, "mean_absolute_difference_in_changes_between_members_as_percent_of_their_mean_size": null}, "ωB97M-V against r²SCAN+rVV10": {"on_each_member's_sign": {"agree": 2, "disagree": 0}, "on_each_pair's_order": {"agree": 0, "disagree": 0, "too_close_to_tell": 1}, "mean_difference": 0.005, "mean_absolute_difference_as_percent_of_the_mean_size": 1.2, "mean_absolute_difference_in_changes_between_members_as_percent_of_their_mean_size": null}, "RPBE against r²SCAN+rVV10": {"on_each_member's_sign": {"agree": 0, "disagree": 2}, "on_each_pair's_order": {"agree": 0, "disagree": 0, "too_close_to_tell": 1}, "mean_difference": 0.725, "mean_absolute_difference_as_percent_of_the_mean_size": 172.6, "mean_absolute_difference_in_changes_between_members_as_percent_of_their_mean_size": null}}}, {"quantity": "the reaction energy, in eV", "methods_and_checks": ["Plane-wave PAW DFT on slabs in the DFT code, with no zero-point terms. A learned potential proposed the structures, r²SCAN+rVV10 converged them, and any other method is a single point on those. This sort of step hasn't been checked against measurements. Where 17 of our saddles' energies from the gas were set against experiments, mostly for small molecules on silicon and metals, r²SCAN+rVV10 was off by 0.38 eV on average (70% of their mean size), and too low in 16. On the same structures the error was 0.30 eV (55%) in rev-vdW-DF2, 0.28 eV (51%) in RPBE. RPBE has no dispersion term, so can put a state that dispersion binds, as it does a large adsorbed molecule, far too high. The methods' agreement is therefore also counted without it."], "members": [{"member": "Et", "r²SCAN+rVV10": -3.73, "HSE06-D3(BJ)": -3.7, "rev-vdW-DF2": -3.43, "RPBE": -3.01, "ωB97M-V": -4.33}, {"member": "Me", "r²SCAN+rVV10": -3.38, "HSE06-D3(BJ)": -3.4, "rev-vdW-DF2": -3.13, "RPBE": -2.77, "ωB97M-V": -3.99}], "agreement": {"margin": 0.03, "all methods but RPBE": {"on_each_member's_sign": {"agree": 2, "disagree": 0}, "on_each_pair's_order": {"agree": 1, "disagree": 0}}, "all methods": {"on_each_member's_sign": {"agree": 2, "disagree": 0}, "on_each_pair's_order": {"agree": 1, "disagree": 0}}, "HSE06-D3(BJ) against r²SCAN+rVV10": {"on_each_member's_sign": {"agree": 2, "disagree": 0}, "on_each_pair's_order": {"agree": 1, "disagree": 0}, "mean_difference": 0.005, "mean_absolute_difference_as_percent_of_the_mean_size": 0.7, "mean_absolute_difference_in_changes_between_members_as_percent_of_their_mean_size": 14.3}, "rev-vdW-DF2 against r²SCAN+rVV10": {"on_each_member's_sign": {"agree": 2, "disagree": 0}, "on_each_pair's_order": {"agree": 1, "disagree": 0}, "mean_difference": 0.275, "mean_absolute_difference_as_percent_of_the_mean_size": 7.7, "mean_absolute_difference_in_changes_between_members_as_percent_of_their_mean_size": 14.3}, "ωB97M-V against r²SCAN+rVV10": {"on_each_member's_sign": {"agree": 2, "disagree": 0}, "on_each_pair's_order": {"agree": 1, "disagree": 0}, "mean_difference": -0.605, "mean_absolute_difference_as_percent_of_the_mean_size": 17.0, "mean_absolute_difference_in_changes_between_members_as_percent_of_their_mean_size": 2.9}, "RPBE against r²SCAN+rVV10": {"on_each_member's_sign": {"agree": 2, "disagree": 0}, "on_each_pair's_order": {"agree": 1, "disagree": 0}, "mean_difference": 0.665, "mean_absolute_difference_as_percent_of_the_mean_size": 18.7, "mean_absolute_difference_in_changes_between_members_as_percent_of_their_mean_size": 31.4}}}]}